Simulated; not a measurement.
{"formula": "Li2Ti6O13", "space_group": "C2/m", "property": "Seebeck coefficient against doping and temperature", "of": {"carriers": "holes"}, "method": {"name": "Boltzmann equation at a constant relaxation time, on r²SCAN's bands with spin–orbit coupling", "program": "The DFT code and BoltzTraP2 26.3.1", "known_error": "In our only tests with gaps over 1 eV in r²SCAN, on three oxides and TiCoSb, whose gaps reach 2.2 eV, it fell short of all 14 measured coefficients, typically by a third. Our checks add no k-points between the lines that a note describes, so a value can occasionally be off by several times what they show, above all where many bands cross near an edge, as in a supercell."}, "notes": ["Each mass is that of one parabolic band with as many holes and the same conductivity or Seebeck coefficient.", "The values without an axis are for grains of all orientations side by side. In so low a symmetry the axes are the conductivity's principal ones, which are found anew at each doping and temperature.", "While one sign of carrier conducts, the coefficient depends on how the relaxation time changes with energy, and not on its length. The second set of values has scattering in proportion to the density of states, which in doped crystals missed measurements by more, nearly always falling short, and sometimes had the wrong sign.", "Doping only moves the Fermi level in the static crystal's bands, which is crude at 10²¹ per cm³. Phonon drag and polarons are left out, and whether the crystal can be so doped or so heated isn't calculated.", "The remaining notes are on the crystal's structure and ground state.", "In a wide-gap oxide of Ti, V, Nb, Ta, Mo or W, the gap in r²SCAN is typically 0 to 15% below the measured edge of absorption, by our tests."], "caution": "Some of these results are doubtful; see the notes after them.", "values": {"net_doping_per_cm3": [1e+18, 1e+19, 1e+20, 1e+21], "seebeck_coefficient_microvolt_per_K": {"300 K": [788, 590, 391, 193], "600 K": [840, 641, 443, 244], "900 K": [879, 680, 482, 284]}, "seebeck_coefficient_with_scattering_by_density_of_states_microvolt_per_K": {"300 K": [785, 586, 388, 191], "600 K": [858, 660, 462, 266], "900 K": [894, 696, 497, 299]}, "seebeck_coefficient_by_axis_microvolt_per_K": {"best conducting": {"300 K": [811, 612, 414, 215], "600 K": [857, 659, 460, 261], "900 K": [891, 693, 494, 296]}, "second": {"300 K": [758, 559, 360, 160], "600 K": [806, 607, 409, 210], "900 K": [850, 652, 454, 257]}, "third": {"300 K": [797, 598, 400, 202], "600 K": [839, 641, 442, 242], "900 K": [873, 674, 476, 278]}}, "conductivity_over_relaxation_time_1e18_per_ohm_m_s": {"300 K": [0.0025, 0.025, 0.25, 2.4], "600 K": [0.002, 0.02, 0.19, 1.9], "900 K": [0.0017, 0.017, 0.17, 1.7]}, "conductivity_over_relaxation_time_by_axis_1e18_per_ohm_m_s": {"best conducting": {"300 K": [0.0038, 0.038, 0.38, 3.8], "600 K": [0.0035, 0.035, 0.35, 3.4], "900 K": [0.0033, 0.033, 0.33, 3.2]}, "second": {"300 K": [0.003, 0.03, 0.3, 2.6], "600 K": [0.0018, 0.018, 0.18, 1.6], "900 K": [0.0014, 0.014, 0.14, 1.3]}, "third": {"300 K": [0.00075, 0.0075, 0.075, 0.72], "600 K": [0.0006, 0.006, 0.06, 0.58], "900 K": [0.00052, 0.0052, 0.052, 0.51]}}, "fermi_level_below_the_valence_band_top_eV": {"300 K": [-0.19, -0.13, -0.07, 0.0], "600 K": [-0.42, -0.3, -0.18, -0.05], "900 K": [-0.66, -0.48, -0.3, -0.12]}, "conductivity_mass_in_electron_masses": {"300 K": [11, 11, 11, 12], "600 K": [14, 14, 14, 15], "900 K": [16, 16, 16, 17]}, "seebeck_mass_in_electron_masses": {"300 K": [9.8, 9.8, 9.7, 9.1], "600 K": [7.3, 7.3, 7.3, 7.0], "900 K": [6.6, 6.6, 6.6, 6.4]}, "highest_power_factor_over_relaxation_time_1e10_W_per_m_K2_s": {"300 K": 8.9, "600 K": 11, "900 K": 14}, "doping_at_that_power_factor_per_cm3": {"300 K": 1e+21, "600 K": 1e+21, "900 K": 1e+21}, "seebeck_coefficient_at_that_power_factor_microvolt_per_K": {"300 K": 193, "600 K": 244, "900 K": 284}, "gap_of_these_bands_eV": 3.43}, "structure": {"cell": {"a": 15.377, "b": 3.743, "c": 9.163, "beta": 99.5}, "sites": [["Li", "4i", 0.049, 0, 0.7527], ["Ti", "4i", 0.115, 0, 0.0939], ["Ti", "4i", 0.167, 0, 0.4354], ["Ti", "4i", 0.2295, 0, 0.7711], ["O", "2a", 0, 0, 0], ["O", "4i", 0.0736, 0, 0.2879], ["O", "4i", 0.1292, 0, 0.6129], ["O", "4i", 0.1584, 0, 0.9049], ["O", "4i", 0.2389, 0, 0.2432], ["O", "4i", 0.2958, 0, 0.5725], ["O", "4i", 0.3531, 0, 0.8878]], "relaxed_in": "r²SCAN", "starting_structure": "a measured one from the Crystallography Open Database"}, "ground_state": {"method": "r²SCAN", "program": "dft", "energy_above_hull_meV_per_atom": 27, "magnetic_order": "none"}, "notes_on_the_results": {"notes": ["The holes are so heavy that they may hop rather than move in bands, which the calculation assumes.", "The bands have a gap of 3.43 eV, against a gap of 3.43 eV without spin–orbit coupling.", "Within 0.3 eV of their top, the valence bands have maxima at the zone-boundary point k = (0.5, 0.5, 0) (one valley), at a point near k = (0.01, 0.53, 0) (2 valleys, 0.03 eV lower), at Γ (one valley, 0.06 eV lower), at a point near k = (1, 0.28, −0.5) (2 valleys, 0.20 eV lower) and further off at other points. Here k is in the reciprocal axes of the conventional cell. Valleys with a barrier of under 15 meV between them count as one. Where two bands cross, the interpolation can make the crossing look like a valley.", "The sums count the calculated bands' states within 1.2 eV of the band edges, with BoltzTraP2's limit on the Fermi function's argument (fd._FD_XMAX) set to 60. For the second set, our script finds the mean squared velocity at each energy in bins of 0.005 meV, on up to eight randomly shifted k-meshes.", "BoltzTraP2 interpolated the bands from 1,467 k-points that symmetry leaves distinct, and misses further points near the edges by about 1 meV. The crystal's lattice planes lie up to 9.0 Å apart, so each k-point near a band edge was put on a line of 16 across the zone, at right angles to those planes. As a check, the sums were repeated with lines of half as many, and with a Fourier series that is smoother from one line to the next, each time with other random shifts. That changes the given tables of Seebeck coefficients and conductivities by 1% or less, with a coefficient's size taken as at least 86 μV/K and at most 500.", "The highest power factor is sought among the dopings of 10¹⁷ to 10²¹ per cm³ that give the coefficient the carriers' own sign, and leave the Fermi level within 0.5 eV of the gap. At 300, 600 and 900 K it is still rising at one of those limits."]}, "run_times": {"this_property": ["r²SCAN+SOC single point with band energies, 2 runs (21 atoms, 36 k-points): 20 s (bands at 48 k-points) and 63 s (bands at 114 k-points) on 16 vCPUs (Intel Xeon).", "r²SCAN+SOC single point with band energies, 6 runs (21 atoms, 36 k-points): from 57 s (bands at 224 k-points) to 3.3 min (bands at 223 k-points) on 16 vCPUs (Intel Xeon), summing to 14 min.", "BoltzTraP2, band interpolation and Boltzmann transport, 3 runs (21 atoms, 24 bands): from 21 s (743 irreducible k-points) to 37 s (1,467 irreducible k-points) on 4 vCPUs (AMD EPYC), summing to 91 s.", "BoltzTraP2, band interpolation and search for valleys (21 atoms, 24 bands, 130 irreducible k-points): 3 s on 4 vCPUs (AMD EPYC).", "Together these used 4.2 vCPU-hours."]}}